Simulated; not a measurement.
{"formula": "Ga2SbTe4", "space_group": "P4/nnc", "property": "Mössbauer parameters", "of": {"nucleus": "121Sb"}, "method": {"name": "r²SCAN+rVV10", "program": "dft", "known_error": "In our tests its isomer shifts missed 16 measured ones by 0.5 mm/s on average, and its quadrupole couplings missed 83 measured ones of various elements, three of them Sb's, by 10% in the median."}, "notes": ["The parameters are for atoms at rest. Velocities are for the γ ray of 37.13 keV. The coupling is eQVzz, for the ground level's tabulated quadrupole moment Q of −543 mb (Stone, IAEA, INDC(NDS)-0833, 2021).", "The isomer shift is against InSb, from the density at the nucleus by a straight line that is fitted to the measured shifts of 16 sites. In our tests that line put InSb itself at +0.47 mm/s, and not at zero. How well it ranks similar crystals hasn't been tested.", "Spin–orbit coupling is left out, which can move the gradients at and beside Sb and Te. In our tests it moved some heavy elements' by next to nothing, and Bi's in Bi₂Se₃ by over half.", "The remaining notes are on the crystal's structure and ground state.", "Without spin–orbit coupling, a narrow gap in r²SCAN+rVV10 of a compound of Sb, Te, Hg or Tl can be too wide as well as too narrow."], "values": {"sites": {"Sb": {"isomer_shift_mm_per_s": -5.9, "quadrupole_coupling_mm_per_s": 9.45, "Vzz_1e21_V_per_m2": -21.5, "asymmetry": 0, "Vzz_axis": "along c (towards a neighbouring Sb)"}}}, "structure": {"origin_choice": 2, "cell": {"a": 8.197, "c": 13.429}, "sites": [["Ga", "4c", 0.25, 0.75, 0.75], ["Ga", "4d", 0.25, 0.75, 0], ["Sb", "4e", 0.25, 0.25, 0.1361], ["Te", "16k", 0.0677, 0.5817, 0.126]], "relaxed_in": "r²SCAN+rVV10", "starting_structure": "a guess, made by putting other elements into another crystal's structure, and relaxing or resizing it with learned potentials"}, "ground_state": {"method": "r²SCAN+rVV10", "program": "dft", "energy_above_hull_meV_per_atom": 3, "magnetic_order": "none"}, "notes_on_the_results": {"notes": ["By Löwdin's projections, Sb's valence shell holds 1.94 s and 2.79 p electrons, of which the p orbital along the axis of Vzz holds 1.05 electrons, and the two across it 0.87 each on average. These counts move charge from anions to cations, so they compare only between sites with like neighbours, and to about 0.03 electron. In our tests an imbalance of under 0.2 electron followed the gradient poorly. In a few test crystals an s electron was worth about −19 mm/s of shift, and a p electron +1."]}, "run_times": {"this_property": ["r²SCAN+rVV10 single point with electric field gradients (28 atoms, 75 k-points): 32 s on 16 vCPUs (Intel Xeon).", "r²SCAN+rVV10 single point (28 atoms, 75 k-points): 25 s on 16 vCPUs (AMD EPYC).", "Together these used 15 vCPU-minutes."]}}